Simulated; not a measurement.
{"formula": "NdB3O6", "space_group": "C2/c", "property": "point defect", "of": {"defect": "Zr on Nd's site"}, "method": {"name": "HSE06 supercell at one k-point, with the atoms held where r²SCAN left them after a search in PBEsol, and corrected for its size", "program": "VASP 6.6.1, with our DFT code for the band gap and the permittivities, and pydefect 0.10.1 for the correction"}, "notes": ["Charges from +1 to −3 were calculated, in a supercell of 80 atoms whose images lie 9.8 Å apart. There, at one mean-value k-point, away from Γ, VASP relaxed 20 defect structures with PBEsol, and then, with r²SCAN, the best at each charge that the defect held. A relaxation stops, often at its first step in the second functional, once it is predicted to gain under 4 meV more in the first or 8 meV in the second, and that gain is counted. One that runs out of steps may have up to 50 meV left. The size correction (after Kumagai and Oba) uses a static permittivity of 7.7 to 8.6 by axis.", "Each charge's spin was chosen at a k-point that splits degenerate levels, and in PBEsol unless another came close there, so a higher one may be the true one. Only the nearest neighbours are listed, so longer bonds may be left out.", "The remaining notes are on the crystal's structure and ground state.", "A real form can lie above another if it is made at high pressure or temperature. DFT can also misrank two forms, as r²SCAN puts rutile above anatase, and hcp Co above bcc.", "Nd is calculated as trivalent, with its 4f electrons held in the core, so their moment and levels are left out. Its PAW file is pslibrary's, regenerated with an added f projector that was set by agreement with VASP.", "The gap in r²SCAN is usually too narrow, but the 4f levels that are left out, above all Pr's and Tb's, can really lie inside a wide gap, and make the real one narrower still."], "caution": "Some of these results are doubtful; see the notes after them.", "values": {"host_band_gap_eV": 7.38, "stable_charges": null, "transition_levels": [{"charges": "+1/0", "above_valence_band_eV": 4.53, "below_conduction_band_eV": 2.85}, {"charges": "0/-2", "above_valence_band_eV": null, "below_conduction_band_eV": null}, {"charges": "-2/-3", "above_valence_band_eV": 7.1, "below_conduction_band_eV": 0.29}]}, "structure": {"cell": {"a": 9.8, "b": 8.102, "c": 6.37, "beta": 126.56}, "sites": [["Nd", "4e", 0, 0.1984, 0.25], ["B", "4e", 0, 0.7791, 0.25], ["B", "8f", 0.2254, 0.433, 0.0839], ["O", "8f", 0.1022, 0.3123, 0.9926], ["O", "8f", 0.1056, 0.1118, 0.712], ["O", "8f", 0.2006, 0.4121, 0.5009]], "relaxed_in": "r²SCAN", "starting_structure": "a measured one from the Crystallography Open Database"}, "ground_state": {"method": "r²SCAN", "program": "our DFT code", "energy_above_hull_meV_per_atom": 11, "magnetic_order_without_4f_moments": "none"}, "notes_on_the_results": {"notes": ["VASP then ran HSE06 on five of the defect's structures and on the perfect cell, with the atoms held. Those are the states that were stable in r²SCAN or might become so, with any other spin that lay lowest in PBEsol but that neither of the two could hold, and the hybrid hasn't tested any other charge. The valence-band top is the perfect cell's highest level, moved by r²SCAN's step from its k-point to the true top, and the gap of 7.4 eV is HSE06's by our DFT code. The 4f electrons of Nd are held in the core, so any band edge, level or trapping that they would bring is left out.", "At a charge of −1 it was run only without spin, between two states that have spin. So a lower state there may have been missed, and the level that skips it isn't settled.", "As the Fermi level rises through the gap, the defect's charge seems to go from +1 to 0, then −2, then −3. (+1/0) lies 4.53 eV above the valence-band top and 2.85 eV below the conduction-band bottom. (0/−2) isn't settled, and came out 5.86 eV above the valence-band top and 1.52 eV below the conduction-band bottom. It takes more than one electron at once (negative U), and there the charge −1 lies 0.17 eV higher. (−2/−3) lies 7.10 eV above the valence-band top and 0.29 eV below the conduction-band bottom.", "Counting from the valence-band top, the study from r²SCAN's energies, in the same gap, has (+1/0) at 4.71 eV; (0/−1) at 5.75 eV; (−1/−2) at 5.90 eV; (−2/−3) at 6.95 eV.", "At a charge of +1, it has 8 O at 2.11 to 2.40 Å, where Nd had 10 O at 2.38 to 2.78 Å (of which 2 O are now 3.14 Å away). At a charge of 0, with one unpaired electron and 94% of the atoms' spin on one Zr, it has 8 O at 2.22 to 2.59 Å, where Nd had 10 O at 2.38 to 2.78 Å (of which 2 O are now 3.21 Å away), and lies 0.3 Å off the site. At a charge of −2, with one unpaired electron and 91% of the atoms' spin on one Zr, it has 8 O at 2.15 to 2.57 Å, where Nd had 10 O at 2.38 to 2.78 Å (of which 2 O are now 3.06 to 3.40 Å away), and lies 0.3 Å off the site, and 2 B atoms have moved 0.7 to 0.8 Å off their sites. At a charge of −3, it has 8 O at 2.00 to 2.68 Å, where Nd had 10 O at 2.38 to 2.78 Å (of which 2 O are now 3.04 to 3.15 Å away), and 4 B atoms have moved 0.7 to 0.8 Å off their sites.", "At a charge of −3 at least one starting structure didn't settle, or rearranged the whole cell, and is left out. Where Zr has a partly filled d or f shell, its levels are less sure, since its structures and spins come from semilocal functionals, and a hybrid too can misplace such a shell. That near the conduction-band bottom, and at so high a charge, (−2/−3) may not lie in the gap at all, given the error of the correction for the cell's size.", "In the study in r²SCAN, the last electron at a charge of −3 is bound hardly more deeply, if at all, than one that traps itself in the perfect crystal, which gains 1.26 eV with its self-interaction avoided. So it may belong or pass to the host, and that charge may not be stable. HSE06 often makes so wide a gap too narrow, by a few tenths of an eV or, in the widest, by over 2 eV, so levels may lie further from one edge or both than is given, and one just inside the true gap may be missed.", "The remaining notes are on the crystal's structure and ground state.", "The crystal lies 11 meV per atom above another structure of this formula, one from the Materials Project in space group Pnma."], "on_the_method": {"known_error": "Twenty donors' levels were 0.13 eV from measured ones on average, but the eight deeper than 0.1 eV were 0.3 off and the worst 1.2."}}, "run_times": {"this_property": ["Our DFT code, r²SCAN single point (20 atoms, 48 k-points): 6 s on 4 vCPUs (AMD EPYC).", "Our DFT code, HSE06 single point with band energies (20 atoms, 3×3×3 k-mesh, bands at 5 k-points): 58 s on 16 vCPUs (AMD EPYC).", "Our DFT code, r²SCAN single point with band energies (20 atoms, 100 k-points, bands at 4 k-points): 16 s on 4 vCPUs (AMD EPYC).", "Our DFT code, r²SCAN DFPT Γ-point phonons, permittivity and Born charges with their ground state (20 atoms, 48 k-points): 4.6 min on 16 vCPUs (AMD EPYC).", "pydefect, finite-size charge corrections, 28 runs: 1 to 4 s each on 4 vCPUs, summing to 61 s.", "Its runs, timed or not, include those on the perfect crystal, and the semilocal search for the defect's structures."]}}